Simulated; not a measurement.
{"formula": "HoMoO4F", "space_group": "P2_1/c", "property": "electronic permittivity and Born charges", "method": {"name": "HSE06 perturbation theory, with the ions held, on the structure from r²SCAN", "program": "our DFT code", "known_error": "In our tests of HSE06 on 19 crystals without moments, the electronic permittivity was typically 2% from the measured one, and at worst 35% too low, but no tested crystal had 4f in the core."}, "notes": ["The indices and the reflectance, at normal incidence, hold well below the gap and above the vibrations, and the polarisability is by Clausius and Mossotti's relation. A single permittivity is a mean over directions, and the single index and the reflectance follow from the mean electronic permittivity. The principal indices are listed lowest first, and the birefringence is their spread.", "Tensors have x along a and y in the plane of a and b, and a Born tensor is that of the atom at its site's listed position, with a row for each direction of the field. An element's sites are numbered in the structure's order.", "The structure's stability wasn't tested in HSE06.", "The remaining notes are on the crystal's structure and ground state.", "Ho is calculated as trivalent, with its 4f electrons held in the core, so their moment and levels are left out. Its PAW file is pslibrary's, regenerated with an added f projector that was set by agreement with VASP.", "The gap in r²SCAN is usually too narrow, but the 4f levels that are left out, above all Pr's and Tb's, can really lie inside a wide gap, and make the real one narrower still."], "structure": {"cell": {"a": 5.178, "b": 12.224, "c": 6.613, "beta": 113.17}, "sites": [["Ho", "4e", 0.1387, 0.0509, 0.3005], ["Mo", "4e", 0.4222, 0.1435, 0.8709], ["O", "4e", 0.1914, 0.0652, 0.9622], ["O", "4e", 0.2613, 0.6536, 0.4051], ["O", "4e", 0.3081, 0.2226, 0.2942], ["O", "4e", 0.4968, 0.0691, 0.6633], ["F", "4e", 0.0436, 0.5985, 0.9623]], "relaxed_in": "r²SCAN", "starting_structure": "a calculated one from the Materials Project"}, "values": {"electronic_permittivity": 3.36, "refractive_index": 1.83, "principal_refractive_indices": [1.812, 1.824, 1.859], "birefringence": 0.047, "reflectance_below_the_gap": 0.086, "electronic_polarisability_Å3_per_formula_unit": 10.1, "electronic_permittivity_tensor": [[3.28, 0, 0], [0, 3.46, 0], [0, 0, 3.33]], "born_charges_e": [{"site": "Ho", "mean": 4.41, "tensor": [[4.4, 0.01, -0.12], [0.5, 4.46, 0.05], [0.03, -0.04, 4.39]]}, {"site": "Mo", "mean": 4.49, "tensor": [[4.25, -0.04, 0.08], [-0.19, 4.78, -0.01], [-0.07, -0.17, 4.44]]}, {"site": "O1", "mean": -2.07, "tensor": [[-2.68, -1.14, 0.61], [-1.2, -1.9, 0.11], [0.65, 0.37, -1.63]]}, {"site": "O2", "mean": -1.62, "tensor": [[-1.86, -0.23, -1.34], [-0.14, -0.84, -0.05], [-1.3, -0.23, -2.15]]}, {"site": "O3", "mean": -1.87, "tensor": [[-0.93, -0.9, -0.07], [-0.86, -3.66, -0.6], [-0.13, -0.79, -1.02]]}, {"site": "O4", "mean": -2.02, "tensor": [[-1.84, 0.97, 0.7], [0.93, -1.76, -0.8], [0.61, -0.89, -2.45]]}, {"site": "F", "mean": -1.34, "tensor": [[-1.34, 0.18, 0.14], [0.24, -1.08, -0.05], [0.21, -0.01, -1.58]]}]}, "ground_state": {"method": "r²SCAN", "program": "our DFT code", "energy_above_hull_meV_per_atom": 0, "magnetic_order_without_4f_moments": "none"}, "run_times": {"this_property": ["Our DFT code, HSE06 single point (28 atoms, 8 k-points): 66 s on 16 vCPUs (AMD EPYC).", "Our DFT code, HSE06 DFPT permittivity and Born charges with their ground state (28 atoms, 8 k-points): 7.3 min on 16 vCPUs (AMD EPYC).", "Together these used 2.3 vCPU-hours."]}}